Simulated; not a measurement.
{"formula": "Ba2PbUO6", "space_group": "Fm-3m", "property": "Bader charges", "method": {"name": "r²SCAN, with Bader's analysis of the density", "program": "our DFT code", "known_error": "In our tests on over 100 crystals, our DFT code's and VASP's mean charges of an element differed by 0.01 e in the median, and by about 0.3 e at most, in perchlorates, where our DFT code's match a calculation with all the electrons."}, "notes": ["A Bader charge is not an oxidation state: in a salt it's usually smaller, and in an alloy it also counts how the atoms share the space.", "Our own script averages the atoms' charges, and gives any maximum of the density on a bond between two like atoms of a non-metal or metalloid to those atoms.", "The values leave out spin–orbit coupling.", "The remaining notes are on the crystal's structure and ground state.", "Where empty 5f levels set the gap, that in r²SCAN can be far narrower than a hybrid functional's, and we haven't tested it against measurement.", "With spin–orbit coupling a gap in r²SCAN is usually too narrow, so it needn't be nearer the real one than the gap without."], "structure": {"cell": {"a": 8.961}, "sites": [["Ba", "8c", 0.25, 0.25, 0.25], ["Pb", "4a", 0, 0, 0], ["U", "4b", 0.5, 0.5, 0.5], ["O", "24e", 0.2686, 0, 0]], "relaxed_in": "r²SCAN", "starting_structure": "a calculated one from the Materials Project"}, "values": {"mean_charges_e": {"Ba": 1.64, "Pb": 1.41, "U": 2.9, "O": -1.26}, "mean_basin_volumes_Å3": {"Ba": 26.4, "Pb": 18.9, "U": 13.8, "O": 15.8}}, "ground_state": {"method": "r²SCAN", "program": "our DFT code", "energy_above_hull_meV_per_atom": 115, "magnetic_order": "none"}, "run_times": {"this_property": ["Our DFT code, r²SCAN single point with Bader charges (10 atoms, 6×6×6 k-mesh): 10 s on 4 vCPUs (AMD EPYC)."]}}